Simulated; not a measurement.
{"material": "amorphous Al₅₇B₃₅Si₈ oxide", "nominal_atomic_percent": {"Al": 22.44, "B": 13.78, "O": 60.63, "Si": 3.15}, "how_its_cells_were_made": "The learned potential PET-MAD-S 1.6 cooled 6 melts of about 100 atoms (starting temperature 3400 to 3900 K) at 92 to 110 K/ps, with its pressure corrected to DFT's, to 45% of their starting temperature, and then to 300 K in a few ps. VASP, in r²SCAN+rVV10 without spin, then relaxed each glass's atoms and volume at 0 K. Springs kept the hot anions from pairing. So fast a quench leaves more disorder than a real glass has, and the composition may really crystallise or unmix.", "cell": "Number 3 of 6. One cell's values scatter about the glass's.", "atoms_in_the_cell": {"Al": 23, "B": 13, "O": 60, "Si": 3}, "structure": {"method": "A learned potential's quench, last relaxed in r²SCAN+rVV10 by our DFT code.", "cubic_cell_side_angstrom": 10.287, "positions_angstrom": {"Al": [[7.54, 6.21, 1.82], [5.14, 0.44, 9.96], [1.54, 5.38, 3.98], [3.33, 5.92, 7.97], [5.94, 3.23, 3.0], [3.99, 8.32, 9.36], [8.29, 0.57, 9.36], [5.15, 2.03, 5.7], [9.36, 8.87, 2.34], [3.2, 10.13, 4.7], [7.67, 3.98, 5.92], [2.03, 7.98, 3.7], [2.77, 9.87, 1.41], [1.8, 7.12, 1.21], [5.89, 5.78, 9.32], [2.17, 3.4, 7.54], [7.22, 7.99, 10.02], [2.82, 2.97, 4.77], [3.61, 1.03, 7.79], [1.02, 0.74, 9.34], [7.19, 8.1, 4.54], [8.32, 1.89, 3.89], [10.14, 1.17, 1.48]], "B": [[1.97, 3.44, 1.93], [4.09, 5.59, 5.41], [3.09, 8.64, 6.56], [0.92, 6.09, 8.94], [3.99, 2.1, 1.38], [7.4, 0.89, 1.47], [0.71, 0.7, 4.29], [4.69, 3.41, 8.98], [6.14, 0.09, 4.34], [10.24, 2.8, 5.77], [7.04, 6.77, 6.93], [5.91, 5.84, 3.54], [6.66, 1.6, 7.31]], "O": [[7.44, 3.42, 4.23], [10.19, 4.84, 3.67], [6.28, 9.25, 3.64], [1.36, 0.41, 0.76], [3.13, 8.25, 5.23], [8.48, 9.03, 9.13], [1.93, 1.82, 8.34], [9.24, 3.42, 6.37], [4.68, 3.04, 4.31], [8.71, 4.99, 1.49], [2.88, 9.41, 3.08], [7.19, 0.82, 4.85], [4.31, 6.55, 9.3], [1.26, 3.19, 5.97], [7.01, 6.7, 3.51], [0.65, 9.53, 8.53], [2.21, 3.74, 3.24], [9.97, 1.71, 4.9], [7.78, 1.24, 7.9], [8.56, 0.11, 1.57], [4.58, 2.04, 9.14], [3.67, 10.08, 9.09], [6.95, 6.84, 8.35], [0.81, 9.7, 5.05], [2.7, 2.54, 1.23], [0.68, 8.15, 2.15], [8.92, 8.49, 4.12], [4.99, 2.9, 1.57], [0.12, 0.32, 3.05], [3.54, 2.42, 6.45], [9.48, 8.35, 6.68], [5.7, 8.97, 9.87], [5.5, 0.85, 7.16], [6.49, 2.83, 6.64], [4.48, 5.76, 6.66], [4.85, 0.53, 4.66], [2.96, 8.32, 0.58], [6.52, 6.49, 0.46], [10.13, 6.92, 8.68], [3.55, 4.08, 8.51], [9.4, 2.55, 2.44], [8.27, 7.86, 1.35], [5.82, 4.08, 9.21], [4.88, 6.01, 4.36], [2.37, 6.46, 2.79], [6.82, 7.89, 6.19], [3.11, 10.04, 6.57], [3.07, 7.85, 7.67], [1.48, 6.11, 10.15], [4.18, 0.7, 1.22], [0.82, 7.14, 4.79], [7.02, 1.67, 2.5], [0.85, 3.93, 1.33], [9.73, 1.39, 9.95], [2.09, 1.26, 4.36], [6.88, 0.91, 0.19], [7.39, 5.59, 6.36], [2.83, 5.0, 5.2], [1.56, 5.34, 7.92], [6.08, 4.94, 2.56]], "Si": [[9.81, 8.45, 8.27], [9.79, 4.16, 2.27], [10.14, 8.38, 5.23]]}}, "density": {"method": "The volume that VASP's r²SCAN+rVV10 gave after the learned potential's quench.", "known_error": "It was 4% from the measured density (root mean square) in 45 oxide glasses and dense films.", "g_per_cm3": 2.75}, "thermal_conductivity": {"method": "Calculated by the harmonic theory of Allen and Feldman, in r²SCAN+rVV10 without spin, by our plane-wave PAW DFT code. That relaxed the cell's atoms again at its volume, to 0.003 eV/Å, and found its force constants by perturbation theory, at 500 eV and Γ. They were interpolated to 4×4×4 wavevectors, with the long-ranged forces of the Born charges. A mode's diffusivity sums its couplings to the others by the heat flux, and we gave that sum's delta function a Gaussian's standard deviation of 1.7 meV, which is four spacings of the lower half of the modes. The modes have Bose–Einstein statistics, and the structure is frozen at every temperature. Anharmonicity, the long free paths of sound waves, any electrons' heat and a film's interfaces are left out.", "known_error": "It usually reads low, and it failed its check on films. For about 55 bulk oxide glasses at room temperature, it gave a median 0.8 of the measured value, and 0.65 to 1.1 for eight in ten. About a quarter of those were measured as diffusivities, which we multiplied by our own heat capacities. For 19 oxide and nitride films the median was 0.8 too, but that range was 0.5 to 1.6, and it predicted the changes between one laboratory's films no better than assuming none. In–Zn and In–Ga–Zn oxides read 0.45 to 0.75, and no oxide of Hf or Zr could be checked. Other temperatures are nearly unchecked, and the cold values can be much lower still, as Si₃N₄'s was at 100 K.", "at_300_k_w_per_m_k": 1.08, "along_x_y_and_z_at_300_k_w_per_m_k": [1.07, 1.12, 1.05], "by_temperature_w_per_m_k": {"100 K": 0.453, "150 K": 0.683, "200 K": 0.857, "250 K": 0.986, "300 K": 1.08, "400 K": 1.21, "500 K": 1.28, "600 K": 1.33}}, "dielectric_response": {"method": "Perturbation theory in r²SCAN+rVV10 by our DFT code, on a shifted 2×2×2 mesh, with the ions' part from the harmonic modes at Γ. One soft mode can dominate that part in a cell.", "known_error": "These weren't themselves checked against measurements. In 356 oxide cells both constants were a median 2% above those of a method in VASP, whose static constant erred by about 25% against measured oxides. That one was 1.6 to 1.8 times too high for five of nine films with much La or Zr, and only 0.4 to 0.6 of the four highest measured constants, those of Nb₂O₅, SrTa₂O₆, LaLuO₃ and a bismuth borate.", "electronic_dielectric_constant": 2.57, "static_dielectric_constant": 6.68, "mean_born_charges_e": {"Al": 2.82, "B": 2.19, "O": -1.71, "Si": 3.17}}, "run_times": ["r²SCAN+rVV10 relaxation, perturbation theory with a field and Allen–Feldman sums in our DFT code (99 atoms): 330 s on 16 vCPUs (AMD EPYC)."]}